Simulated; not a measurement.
{"formula": "(NH4)2NbOF5", "space_group": "C2/c", "property": "electric field gradients and quadrupole couplings", "method": {"name": "r²SCAN+rVV10", "program": "dft", "known_error": "In our tests on 74 crystals, 83 quadrupole couplings of various elements lay typically 10% from the measured ones, and within 25% four times in five, though small ones can be far off."}, "notes": ["The gradients are for atoms at rest. Vzz is the tensor's principal value of largest size. A coupling is the size of eQVzz/h, for the isotope's tabulated quadrupole moment Q (Stone, IAEA, INDC(NDS)-0833, 2021). A site's number counts its element's sites in the structure's order.", "Our tests had no ²H, and no ¹⁴N in a molecule. Where water or a CH₃, NH₃ or NH₄ group turns, a measured coupling is an average, and can be far smaller.", "The remaining notes are on the crystal's structure and ground state.", "In a wide-gap oxide of Ti, V, Nb, Ta, Mo or W, the gap in r²SCAN+rVV10 is typically 0 to 15% below the measured edge of absorption, by our tests."], "caution": "Some of these results are doubtful; see the notes after them.", "structure": {"cell": {"a": 20.15, "b": 5.881, "c": 14.172, "beta": 134.87}, "sites": [["N", "8f", 0.1202, 0.2452, 0.4377], ["N", "8f", 0.1391, 0.2527, 0.1087], ["H", "8f", 0.0594, 0.1533, 0.3833], ["H", "8f", 0.0899, 0.3382, 0.0983], ["H", "8f", 0.1067, 0.4119, 0.406], ["H", "8f", 0.1261, 0.2713, 0.0243], ["H", "8f", 0.1518, 0.2428, 0.5349], ["H", "8f", 0.1377, 0.082, 0.1237], ["H", "8f", 0.1639, 0.1717, 0.4332], ["H", "8f", 0.2048, 0.3112, 0.1909], ["Nb", "8f", 0.1237, 0.2513, 0.7733], ["O", "8f", 0.105, 0.2861, 0.8759], ["F", "8f", 0.0316, 0.0146, 0.6526], ["F", "8f", 0.0358, 0.4773, 0.6369], ["F", "8f", 0.1615, 0.2086, 0.6657], ["F", "8f", 0.213, 0.0018, 0.8742], ["F", "8f", 0.2207, 0.4785, 0.8598]], "relaxed_in": "r²SCAN+rVV10", "starting_structure": "a calculated one from the Materials Cloud three-dimensional crystals database, as copied in the data set Massive Atomic Diversity"}, "values": {"sites": {"N1": {"Vzz_1e21_V_per_m2": -0.62, "asymmetry": 0.81, "isotope": "14N", "quadrupole_coupling_size_MHz": 0.304, "highest_NQR_line_MHz": 0.29}, "N2": {"Vzz_1e21_V_per_m2": -0.38, "asymmetry": 0.76, "isotope": "14N", "quadrupole_coupling_size_MHz": 0.186, "highest_NQR_line_MHz": 0.175}, "H1": {"Vzz_1e21_V_per_m2": 2.98, "asymmetry": 0.0, "isotope": "2H", "quadrupole_coupling_size_MHz": 0.206, "highest_NQR_line_MHz": 0.155}, "H2": {"Vzz_1e21_V_per_m2": 3.04, "asymmetry": 0.01, "isotope": "2H", "quadrupole_coupling_size_MHz": 0.21, "highest_NQR_line_MHz": 0.158}, "H3": {"Vzz_1e21_V_per_m2": 2.74, "asymmetry": 0.03, "isotope": "2H", "quadrupole_coupling_size_MHz": 0.189, "highest_NQR_line_MHz": 0.143}, "H4": {"Vzz_1e21_V_per_m2": 2.66, "asymmetry": 0.02, "isotope": "2H", "quadrupole_coupling_size_MHz": 0.184, "highest_NQR_line_MHz": 0.139}, "H5": {"Vzz_1e21_V_per_m2": 2.73, "asymmetry": 0.03, "isotope": "2H", "quadrupole_coupling_size_MHz": 0.189, "highest_NQR_line_MHz": 0.143}, "H6": {"Vzz_1e21_V_per_m2": 2.78, "asymmetry": 0.02, "isotope": "2H", "quadrupole_coupling_size_MHz": 0.192, "highest_NQR_line_MHz": 0.145}, "H7": {"Vzz_1e21_V_per_m2": 3.1, "asymmetry": 0.03, "isotope": "2H", "quadrupole_coupling_size_MHz": 0.214, "highest_NQR_line_MHz": 0.162}, "H8": {"Vzz_1e21_V_per_m2": 3.0, "asymmetry": 0.01, "isotope": "2H", "quadrupole_coupling_size_MHz": 0.207, "highest_NQR_line_MHz": 0.156}, "Nb": {"Vzz_1e21_V_per_m2": -6.95, "asymmetry": 0.44, "Vzz_axis": "towards a neighbouring O", "isotope": "93Nb", "quadrupole_coupling_size_MHz": 53.8, "highest_NQR_line_MHz": 8.82}, "O": {"Vzz_1e21_V_per_m2": -3.56, "asymmetry": 0.38, "isotope": "17O", "quadrupole_coupling_size_MHz": 2.21, "highest_NQR_line_MHz": 0.645}, "F1": {"Vzz_1e21_V_per_m2": 5.15, "asymmetry": 0.23}, "F2": {"Vzz_1e21_V_per_m2": 4.57, "asymmetry": 0.37}, "F3": {"Vzz_1e21_V_per_m2": 3.58, "asymmetry": 0.21}, "F4": {"Vzz_1e21_V_per_m2": 4.64, "asymmetry": 0.72}, "F5": {"Vzz_1e21_V_per_m2": 4.56, "asymmetry": 0.87}}}, "ground_state": {"method": "r²SCAN+rVV10", "program": "dft", "energy_above_hull_meV_per_atom": 0, "magnetic_order": "none"}, "notes_on_the_results": {"notes": ["By Löwdin's projections, Nb's d orbitals hold 2.85 electrons, and dxy + dx²−y² − (dxz + dyz)/2 − dz² is −0.30, with z along the axis of Vzz. These counts move charge from anions to cations, so they compare only between sites with like neighbours, and to about 0.03 electron. A positive imbalance makes Vzz more positive, but uneven p orbitals, which aren't counted, often outweigh it.", "Where the asymmetry is near 1, Vzz's sign and axis say little."]}, "run_times": {"this_property": ["r²SCAN+rVV10 single point with electric field gradients (68 atoms, 81 k-points): 32 s on 16 vCPUs (Intel Xeon).", "r²SCAN+rVV10 single point (68 atoms, 81 k-points): 52 s on 16 vCPUs (Intel Xeon).", "Together these used 22 vCPU-minutes."]}}